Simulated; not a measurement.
{"formula": "Mn3Ta2S8", "space_group": "Pbam", "property": "magnetic moments under pressure", "method": {"name": "r²SCAN, from cells of slightly less and more volume with the shape and atoms relaxed, at 0 K", "program": "dft", "known_error": "In our tests of r²SCAN on three strongly magnetic metals, the net moment's fall with pressure was within 12% of the measured one in two of them, but three times too small in YFe₂, and in 29 crystals whose d ln m/d ln V was 1 or more, another meta-GGA found no magnetic order in half, and typically differed by a factor of two in the rest."}, "notes": ["The values leave out spin–orbit coupling.", "The remaining notes are on the crystal's structure and ground state.", "Without a U, r²SCAN can turn an insulating sulfide or selenide with moments into a metal, as r²SCAN did GaV₄S₈ in our tests, though most such metals had no gap in HSE06 either.", "r²SCAN can give a metal moments that are too large, or that the real one lacks, and can choose the wrong order."], "structure": {"cell": {"a": 10.694, "b": 14.803, "c": 3.337}, "sites": [["Mn", "2a", 0, 0, 0], ["Mn", "4g", 0.1431, 0.2714, 0], ["Ta", "4h", 0.1875, 0.8794, 0.5], ["S", "4g", 0.0207, 0.8451, 0], ["S", "4g", 0.2134, 1.0009, 0], ["S", "4h", 0.0814, 0.3704, 0.5], ["S", "4h", 0.2283, 0.715, 0.5]], "relaxed_in": "r²SCAN", "starting_structure": "a guess, made by putting other elements into another crystal's structure, and relaxing or resizing it with learned potentials"}, "values": {"log_moment_slope_with_log_volume": 0.29, "hydrostatic_bulk_modulus_GPa": 23.8}, "ground_state": {"method": "r²SCAN", "program": "dft", "energy_above_hull_meV_per_atom": 67, "magnetic_order": "ferromagnetic"}, "notes_on_the_results": {"notes": ["With 2% less and more volume (steps of 0.02 in ln V), and the shape and atoms relaxed, in the same magnetic order, the pressure changes by +0.49 and −0.46 GPa, which is a bulk modulus of 23.8 GPa. Each 1% of volume changes a by 0.61%, b by 0.31% and c by 0.09%.", "The integral of the spin density's size, which is 0.92 μB per atom, changes by −0.58% when squeezed and by +0.60% when stretched, so d ln m/d ln V is 0.29. The net moment doesn't change."]}, "run_times": {"this_property": ["r²SCAN relaxation in a fixed cell, 6 runs (26 atoms, 192 k-points, spin-polarised): from 55 s (3 steps) to 4.4 min (4 steps) on 16 vCPUs, summing to 17 min."]}}